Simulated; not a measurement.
{"formula": "Mn3RuS6", "space_group": "R-3", "property": "Mössbauer parameters", "of": {"nucleus": "99Ru"}, "method": {"name": "r²SCAN", "program": "dft", "known_error": "In our tests its isomer shifts missed 11 measured ones by 0.06 mm/s on average, of a range of 1.9."}, "notes": ["The parameters are for atoms at rest. Velocities are for the γ ray of 89.4 keV. The coupling is eQVzz, for the excited level's tabulated quadrupole moment Q of +231 mb (Stone, IAEA, INDC(NDS)-0833, 2021).", "The hyperfine field rests on the calculated magnetic order, leaves out its orbital and dipolar parts, which can be as large, and isn't given as a value. In our tests on two oxides, with parallel spins, it was 0.9 and 2.9 times the measured one.", "The isomer shift is against Ru metal, from the density at the nucleus by a straight line that is fitted to the measured shifts of 11 sites. Four of those are complex ions, which we calculated in salts of our own choice. We haven't compared this nucleus's calculated couplings with measured ones.", "The gradients are those of the magnetic state, whose order, uneven filling of the orbitals or slight distortion can give a site a gradient or an asymmetry that the structure's symmetry forbids.", "The remaining notes are on the crystal's structure and ground state.", "Without a U, r²SCAN can turn an insulating sulfide or selenide with moments into a metal, as r²SCAN did GaV₄S₈ in our tests, though most such metals had no gap in HSE06 either.", "r²SCAN can give a metal moments that are too large, or that the real one lacks, and can choose the wrong order."], "caution": "The crystal's structure or ground state is in some doubt; see the notes after the results.", "structure": {"cell": {"a": 6.043, "c": 16.329}, "sites": [["Mn", "3a", 0, 0, 0], ["Mn", "6c", 0, 0, 0.3248], ["Ru", "3b", 0, 0, 0.5], ["S", "18f", 0.0084, 0.3457, 0.2507]], "relaxed_in": "r²SCAN", "starting_structure": "a calculated one from the Alexandria database"}, "values": {"sites": {"Ru": {"isomer_shift_mm_per_s": -0.56, "quadrupole_coupling_mm_per_s": -0.12, "Vzz_1e21_V_per_m2": -1.58, "asymmetry": 0, "Vzz_axis": "along c", "contact_hyperfine_field_T": null}}}, "ground_state": {"method": "r²SCAN", "program": "dft", "energy_above_hull_meV_per_atom": 126, "magnetic_order": "ferromagnetic"}, "notes_on_the_results": {"notes": ["At Ru the calculation gives a contact hyperfine field of +10.5 T, counted as positive along the crystal's net spin moment.", "By Löwdin's projections, Ru's d orbitals hold 7.20 electrons, and dxy + dx²−y² − (dxz + dyz)/2 − dz² is −0.05, with z along the axis of Vzz. These counts move charge from anions to cations, so they compare only between sites with like neighbours, and to about 0.03 electron. A positive imbalance makes Vzz more positive, but uneven p orbitals, which aren't counted, often outweigh it.", "The remaining notes are on the crystal's structure and ground state.", "The Mn ions lie on a symmetry axis and, by a rough count from the net moment, may have their d level partly filled, and no run started from a Jahn–Teller distortion that alternates from ion to ion. So r²SCAN could have missed a gap that needs such a distortion, or an order of the orbitals or charges."]}, "run_times": {"this_property": ["r²SCAN single point with electric field gradients, 2 runs (10 atoms, spin-polarised): 51 s (11×11×11 k-mesh) and 89 s (2,646 k-points) on 16 vCPUs (AMD EPYC).", "r²SCAN single point (10 atoms, 8×8×8 k-mesh, spin-polarised): 29 s on 16 vCPUs (AMD EPYC).", "Together these used 45 vCPU-minutes."]}}